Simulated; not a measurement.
{"formula": "BeGeAs2", "space_group": "I-42d", "property": "quasiparticle band gap", "method": {"name": "G₀W₀ from r²SCAN, without phonons or spin–orbit coupling, but for the values that name the coupling", "program": "dft", "known_error": "In our tests on 44 semiconductors without heavy atoms, none an oxide, G₀W₀ from r²SCAN missed the measured band gap by 0.15 eV on average, and was more often too wide."}, "notes": ["For the gap with spin–orbit coupling, each band edge is moved as the coupling moves it in r²SCAN.", "The DFT code gives the quasiparticle levels, and our own scripts extrapolate them in plane waves and k-points and interpolate them onto a denser mesh of k-points.", "Coordinates of k are in the reciprocal axes of the conventional cell."], "structure": {"cell": {"a": 5.4, "c": 10.849}, "sites": [["Be", "4a", 0, 0, 0], ["Ge", "4b", 0, 0, 0.5], ["As", "8d", 0.2217, 0.25, 0.125]], "relaxed_in": "r²SCAN", "starting_structure": "a calculated one from the Materials Project"}, "values": {"band_gap_eV": 1.54, "gap_type": "indirect", "valence_top_at": "Γ", "conduction_bottom_at": "near k = (0, 0, 0.88)", "least_direct_gap_eV": 1.91, "least_direct_gap_at": "near k = (0, 0, 0.08)", "numerical_error_eV": 0.06, "quasiparticle_weight_at_valence_top": 0.78, "quasiparticle_weight_at_conduction_bottom": 0.79, "gap_between_the_same_states_in_r²SCAN_eV": 0.92, "gap_between_the_same_states_with_bare_exchange_eV": 5.7, "band_gap_with_spin_orbit_eV": 1.43, "least_direct_gap_with_spin_orbit_eV": 1.8}, "ground_state": {"method": "r²SCAN", "program": "dft", "energy_above_hull_meV_per_atom": 0, "band_gap_eV": 0.92, "magnetic_order": "none"}, "notes_on_the_results": {"notes": ["On 75 k-points, with the screening and the empty bands cut off at 100 eV, G₀W₀'s gap is an unconverged 1.36 eV. Extrapolating the mesh, from 32 and 75 points, changes that by +0.02 eV. Extrapolating the basis, by runs with harder PAW files and cutoffs of up to 260 eV on a coarser mesh, and by a remainder that is fitted to higher cutoffs in small cells, changes it by +0.15 eV. An edge lies between the mesh's points, where the correction is interpolated. The numerical error is about ±0.06 eV, mostly from the basis."]}, "run_times": {"this_property": ["G₀W₀@r²SCAN quasiparticle energies with their ground state, 5 runs (8 atoms): from 4 s (4 k-points, 405 bands, 100 eV screening cutoff) to 2.1 min (4 k-points, 1,554 bands, 260 eV screening cutoff) on 4 vCPUs, summing to 3.5 min.", "G₀W₀@r²SCAN quasiparticle energies with their ground state (8 atoms, 75 k-points, 405 bands, 100 eV screening cutoff): 15 s on 16 vCPUs (AMD EPYC).", "r²SCAN single point with band energies, 2 runs (8 atoms, 147 k-points): 4 s (bands at 11 k-points) and 11 s (bands at 2 k-points) on 4 vCPUs.", "r²SCAN+SOC single point with band energies (8 atoms, 5×5×5 k-mesh, with a search for the band edges over many further k-points): 3 s on one H100 GPU.", "Together these used 19 vCPU-minutes and 3 s of an H100."]}}